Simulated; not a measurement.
{"formula": "Hf2TiAlC", "space_group": "P4/mmm", "property": "orbital make-up of the electronic states", "method": {"name": "r²SCAN, with Löwdin's projections of the states", "program": "our DFT code", "known_error": "In our tests on 61 crystals, our DFT code and VASP agreed within 0.05 eV on a centre and 1 point on a share nine times in ten, but another choice of orbitals often changes a share by 10 to 60% of itself, and typically moves a centre by 0.1 eV, or by 0.3 for an early metal's d and 0.7 for a metal's p."}, "notes": ["Our DFT code projects the states on free atoms' orbitals, made orthogonal by Löwdin's method, and our own script averages over energy, so counts and shares are approximate.", "A shell's centre is the mean energy of the middle 80% of its filled states, over all its element's atoms, and its marks are the means around their 10% and 90% points. Its count includes its share of the bonds, so a formally empty shell has one too.", "Energies are from the Fermi level, and states are counted down to −17 eV. A shell may have gaps between its marks, so its centre is a mean and needn't be a level. Weight in a distant band can pull a mark far out, and the centre too.", "Densities of states are of both spins, and are converged to about 5%, except beside narrow peaks and in dips. Those at the Fermi level are averaged over about 0.1 eV, so beside a steep edge they take in its tail.", "The rest of the states lies in shells that aren't named, such as most elements' outer s, or in no orbital, as between the atoms. Most metals' empty p shells aren't projected on, so their neighbours' counts and shares take in part of that weight.", "These states are calculated without spin–orbit coupling, which would split Hf 5d."], "caution": "The crystal's structure or ground state is in some doubt; see the notes after the results.", "values": {"filled_shells": {"Hf 5d": {"electrons_per_atom": 3.1, "centre_eV": -2.71, "lower_mark_eV": -6.9, "upper_mark_eV": -0.5}, "Ti 3d": {"electrons_per_atom": 2.8, "centre_eV": -2.05, "lower_mark_eV": -5.7, "upper_mark_eV": -0.3}, "Al 3p": {"electrons_per_atom": 2.5, "centre_eV": -2.6, "lower_mark_eV": -5.1, "upper_mark_eV": -1.8}, "C 2p": {"electrons_per_atom": 3.4, "centre_eV": -3.87, "lower_mark_eV": -5.8, "upper_mark_eV": -2.4}}, "states_at_the_fermi_level_per_eV_per_atom": 0.57, "mean_states_per_eV_per_atom_in_ranges_from_the_fermi_level": {"−1.5 to 0 eV": 0.4, "−0.3 to 0 eV": 0.53, "0 to 0.3 eV": 0.41, "0 to 1.5 eV": 0.76}, "shares_at_the_fermi_level_percent": {"Hf 5d": 50, "Ti 3d": 37, "C 2p": 3, "Al 3p": 3, "the rest": 7}, "states_at_the_fermi_level_per_eV_per_atom_of_its_element": {"Hf 5d": 0.71, "Ti 3d": 1.04, "Al 3p": 0.084, "C 2p": 0.088}}, "structure": {"cell": {"a": 4.466, "c": 4.154}, "sites": [["Hf", "2e", 0, 0.5, 0.5], ["Ti", "1a", 0, 0, 0], ["Al", "1c", 0.5, 0.5, 0], ["C", "1b", 0, 0, 0.5]], "relaxed_in": "r²SCAN", "starting_structure": "a calculated one from the Alexandria database"}, "ground_state": {"method": "r²SCAN", "program": "our DFT code", "energy_above_hull_meV_per_atom": 87, "magnetic_order": "antiferromagnetic"}, "notes_on_the_results": {"notes": ["Within 1.5 eV of the Fermi level the density of states, per eV and atom and averaged over about 0.1 eV, is highest (1.03) at +0.90 eV. Within 1.5 eV of the Fermi level it is lowest (0.24) at −1.35 eV.", "The remaining notes are on the crystal's structure and ground state.", "DFT often gives a metal weak moments that the real one lacks, so this one's may not be real."]}, "run_times": {"this_property": ["Our DFT code, r²SCAN single point with density of states (10 atoms, 324 k-points, 1,936-point k-mesh for the density of states, spin-polarised): 34 s on 16 vCPUs (Intel Xeon)."]}}